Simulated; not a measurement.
{"material": "PdTe on Ge(110)", "family": "metallic compounds on silicon and germanium", "design": {"semiconductor": "Ge", "face": "(110)", "contact": "PdTe"}, "name": "PdTe on Ge(110)", "semiconductor": "Ge", "semiconductor_face": "(110)", "contact": "PdTe", "contact_structure": "relaxed from COD 1538227", "contact_space_group": "P6_3/mmc", "spin": "none, so any magnetic order is left out", "terminating_element": null, "segregated_element": null, "method": "Periodic cells of alternating semiconductor and contact, each with two interfaces and its own orientation of the contact, which takes the strain. The learned potential PET-MAD chose each cell's endings and arrangement. Our DFT code then relaxed all but the semiconductor's middle in r²SCAN (PAW, 480 eV). A barrier joins r²SCAN's Fermi level to the bulk's HSE06 band edges through the electrostatic potential in that middle, with spin–orbit coupling in the valence edge. It and the interface energy are means of the cell's two interfaces. The interface energy is against the bulk semiconductor and the strained contact, whose strain energy is the learned potential's, at the chemical potentials given, which are in the middle of any range that is left free, and against the pure element for any added atoms. That with no reservoir has each cell at the potentials that favour it least, of those that the two crystals allow. A relaxation has settled once its forces are under 0.12 eV/Å and the next step promises under 0.03 eV, or once they are under 0.35 eV/Å and two steps have gained under 0.03 eV.", "check_against_measurements": {"summary": "This method failed its comparison with measurements on such contacts. Against published barriers of 12 compound contacts on Si and Ge, half of them sputtered nitrides and most with one reading, it was 0.30 eV off (root mean square). The difference between two contacts was 0.36 eV off, which is worse than the 0.26 eV of predicting none, and had the right sign in only 7 of 18 pairs that differ by 0.2 eV or more. Three of the nitrides, including the worst miss, had an amorphous layer at the interface, which the calculation lacks, but it fails without them too. SiGe and interface energies are unchecked. So these values are this method's, and aren't known to be a real contact's.", "properties": {}}, "known_limit": "In the comparison with measurements, six of the seven contacts on Ge whose electron barriers were calculated under 0.35 eV measure 0.49 to 0.60 eV. So a low calculated electron barrier on Ge, or a high one for holes, is probably not a real contact's.", "notes": ["every interface is clean and at 0 K; the search lets the outer 3 to 4 Å of each crystal mix, which for a reactive metal can take up most or all of the contact, as that may be only 11 Å thick", "the search is short and can miss the lowest arrangement, and the barriers have no image lowering or band bending", "the k-mesh is shifted to leave out the zone's centre, so states at a band's very edge aren't sampled; a negative barrier means that the Fermi level lies in the band, and its size is rough", "VASP supplied the band edges' small steps from the k-mesh to the true extrema, and the spin–orbit shift"], "caution": "Some of these results are doubtful; see the notes after them.", "electron_barrier_eV": 0.66, "hole_barrier_eV": -0.01, "hse06_band_gap_eV": 0.65, "interface_energy_J_per_m2": 0.45, "interface_energy_with_no_reservoir_J_per_m2": 0.63, "values_are": "means over the cells", "cells_without_a_result": 0, "barrier_standard_error_eV": 0.1, "barrier_standard_error_is": "from the 0.14 eV by which such a contact's cells usually scatter", "chemical_potentials_against_the_elements_eV": {"Ge": 0.0, "Pd": -0.36, "Te": -0.36}, "cells": [{"contact_face": "(10-10)", "contact_strains_percent": [-1.1, -4.0], "area_angstrom2": 45.6, "formula": "Ge60Pd16Te15", "electron_barrier_eV": 0.67, "hole_barrier_eV": -0.01, "interface_energy_J_per_m2": 0.45, "rough_electron_barriers_at_the_semiconductors_upper_and_lower_faces_from_the_field_in_its_middle_eV": [0.61, 0.72], "k_mesh": [4, 4, 1], "largest_force_eV_per_angstrom": 0.077, "relaxation_settled": true, "thickest_mixed_layer_angstrom": 1.3, "contact_atoms": 31, "contact_atoms_over_3.6_angstrom_from_the_semiconductors": 21, "structure_from_the_learned_potential": {"lattice_angstrom": [[4.013, 5.676, 0.0], [-4.013, 5.676, 0.0], [1.888, 2.951, 45.39]], "species": ["Te", "Te", "Pd", "Pd", "Pd", "Ge", "Te", "Pd", "Ge", "Ge", "Ge", "Ge", "Ge", "Ge", "Ge", "Ge", "Ge", "Ge", "Ge", "Ge", "Ge", "Ge", "Ge", "Ge", "Ge", "Ge", "Ge", "Ge", "Ge", "Ge", "Ge", "Ge", "Ge", "Ge", "Ge", "Ge", "Ge", "Ge", "Ge", "Ge", "Ge", "Ge", "Ge", "Ge", "Ge", "Ge", "Ge", "Ge", "Ge", "Ge", "Ge", "Ge", "Ge", "Ge", "Ge", "Ge", "Ge", "Ge", "Ge", "Ge", "Ge", "Ge", "Ge", "Ge", "Ge", "Ge", "Ge", "Te", "Te", "Pd", "Pd", "Pd", "Pd", "Te", "Te", "Te", "Te", "Pd", "Pd", "Pd", "Pd", "Te", "Te", "Te", "Te", "Pd", "Pd", "Pd", "Pd", "Te", "Te"], "cartesian_positions_angstrom": [[0.048, 6.81, -17.567], [0.118, 0.866, -17.848], [2.205, 5.036, -16.839], [2.172, 8.082, -16.446], [-2.795, 5.012, -15.963], [-0.33, 8.812, -15.719], [0.37, 3.589, -15.513], [-1.942, 7.356, -14.381], [2.018, 6.989, -14.209], [-3.82, 5.834, -13.934], [-0.162, 5.738, -13.912], [-1.997, 8.489, -12.196], [2.011, 8.47, -12.144], [0.024, 9.92, -12.058], [-0.011, 4.245, -11.959], [-2.003, 7.122, -10.103], [2.005, 7.086, -10.089], [-4.0, 5.669, -10.053], [-0.014, 5.68, -9.991], [2.007, 8.496, -8.052], [-2.004, 8.504, -8.052], [0.006, 9.934, -8.035], [-0.002, 4.247, -8.009], [-2.007, 7.095, -6.02], [2.007, 7.095, -6.02], [-4.013, 5.676, -6.02], [0.0, 5.676, -6.02], [0.0, 9.932, -4.013], [0.0, 4.257, -4.013], [-2.007, 8.514, -4.013], [-2.007, 2.838, -4.013], [-2.007, 7.095, -2.007], [2.007, 7.095, -2.007], [-4.013, 5.676, -2.007], [0.0, 5.676, -2.007], [0.0, 9.932, 0.0], [0.0, 4.257, 0.0], [-2.007, 8.514, 0.0], [-2.007, 2.838, 0.0], [-2.007, 7.095, 2.007], [2.007, 7.095, 2.007], [-4.013, 5.676, 2.007], [0.0, 5.676, 2.007], [0.0, 9.932, 4.013], [0.0, 4.257, 4.013], [-2.007, 8.514, 4.013], [-2.007, 2.838, 4.013], [-2.007, 7.095, 6.02], [2.007, 7.095, 6.02], [-4.013, 5.676, 6.02], [0.0, 5.676, 6.02], [-0.001, 9.929, 8.021], [-0.001, 4.253, 8.02], [2.005, 8.503, 8.051], [-2.008, 8.503, 8.051], [-0.003, 11.345, 10.026], [-0.003, 5.669, 10.025], [-2.01, 7.098, 10.088], [2.004, 7.098, 10.088], [-0.003, 9.896, 12.0], [-0.003, 4.221, 11.999], [2.004, 8.479, 12.153], [-2.01, 8.479, 12.153], [-0.003, 5.763, 13.89], [-0.003, 0.088, 13.889], [2.003, 7.139, 14.283], [-2.01, 7.139, 14.282], [-0.008, 4.2, 16.035], [-0.01, 9.876, 16.035], [1.999, 8.14, 16.541], [-2.015, 8.138, 16.54], [1.998, 5.411, 17.469], [-2.016, 5.408, 17.467], [-0.006, 1.363, 18.234], [-0.012, 7.039, 18.231], [1.997, 4.187, 19.936], [-2.019, 4.172, 19.928], [0.002, 11.028, 21.437], [-0.025, 5.346, 21.429], [-0.004, 2.5, 20.714], [-0.018, 8.181, 20.709], [-2.01, 7.023, 22.258], [1.985, 6.986, 22.216], [-0.042, 4.106, 23.858], [0.007, 9.798, 23.875], [1.946, 5.331, 25.262], [-1.992, 5.254, 25.403], [1.974, 8.108, 24.712], [-1.999, 8.162, 24.827], [-0.023, 1.196, 26.116], [-0.013, 6.843, 26.338]]}, "structure_relaxed_in_r2scan": {"lattice_angstrom": [[4.013, 5.676, 0.0], [-4.013, 5.676, 0.0], [1.852, 3.022, 45.387]], "species": ["Te", "Te", "Pd", "Pd", "Pd", "Ge", "Te", "Pd", "Ge", "Ge", "Ge", "Ge", "Ge", "Ge", "Ge", "Ge", "Ge", "Ge", "Ge", "Ge", "Ge", "Ge", "Ge", "Ge", "Ge", "Ge", "Ge", "Ge", "Ge", "Ge", "Ge", "Ge", "Ge", "Ge", "Ge", "Ge", "Ge", "Ge", "Ge", "Ge", "Ge", "Ge", "Ge", "Ge", "Ge", "Ge", "Ge", "Ge", "Ge", "Ge", "Ge", "Ge", "Ge", "Ge", "Ge", "Ge", "Ge", "Ge", "Ge", "Ge", "Ge", "Ge", "Ge", "Ge", "Ge", "Ge", "Ge", "Te", "Te", "Pd", "Pd", "Pd", "Pd", "Te", "Te", "Te", "Te", "Pd", "Pd", "Pd", "Pd", "Te", "Te", "Te", "Te", "Pd", "Pd", "Pd", "Pd", "Te", "Te"], "cartesian_positions_angstrom": [[0.086, 6.779, -17.599], [0.1, 0.906, -17.716], [2.18, 5.008, -16.873], [2.148, 8.027, -16.387], [-2.716, 4.969, -15.993], [-0.305, 8.802, -15.699], [0.333, 3.606, -15.503], [-1.967, 7.351, -14.377], [1.997, 7.021, -14.118], [-3.851, 5.79, -13.986], [-0.18, 5.754, -13.88], [-2.003, 8.494, -12.164], [2.001, 8.496, -12.089], [0.004, 9.925, -12.046], [-0.004, 4.25, -11.935], [-2.006, 7.125, -10.086], [2.002, 7.091, -10.06], [-4.005, 5.684, -10.042], [-0.015, 5.688, -9.971], [2.006, 8.506, -8.039], [-2.004, 8.513, -8.048], [0.003, 9.944, -8.036], [-0.001, 4.256, -8.002], [-2.007, 7.095, -6.02], [2.007, 7.095, -6.02], [-4.013, 5.676, -6.02], [0.0, 5.676, -6.02], [0.0, 9.932, -4.013], [0.0, 4.257, -4.013], [-2.007, 8.514, -4.013], [-2.007, 2.838, -4.013], [-2.007, 7.095, -2.007], [2.007, 7.095, -2.007], [-4.013, 5.676, -2.007], [0.0, 5.676, -2.007], [0.0, 9.932, 0.0], [0.0, 4.257, 0.0], [-2.007, 8.514, 0.0], [-2.007, 2.838, 0.0], [-2.007, 7.095, 2.007], [2.007, 7.095, 2.007], [-4.013, 5.676, 2.007], [0.0, 5.676, 2.007], [0.0, 9.932, 4.013], [0.0, 4.257, 4.013], [-2.007, 8.514, 4.013], [-2.007, 2.838, 4.013], [-2.007, 7.095, 6.02], [2.007, 7.095, 6.02], [-4.013, 5.676, 6.02], [0.0, 5.676, 6.02], [-0.0, 9.937, 8.018], [-0.0, 4.262, 8.019], [2.006, 8.507, 8.044], [-2.007, 8.507, 8.044], [-0.001, 11.36, 10.012], [-0.0, 5.683, 10.015], [-2.007, 7.108, 10.077], [2.006, 7.11, 10.078], [-0.002, 9.924, 11.982], [-0.002, 4.246, 11.986], [2.004, 8.501, 12.132], [-2.008, 8.5, 12.131], [0.001, 5.776, 13.906], [-0.003, 0.099, 13.904], [2.004, 7.166, 14.25], [-2.009, 7.16, 14.247], [-0.005, 4.166, 16.022], [-0.012, 9.84, 16.014], [1.995, 8.131, 16.542], [-2.017, 8.119, 16.541], [2.004, 5.374, 17.457], [-2.015, 5.373, 17.448], [-0.001, 1.338, 18.204], [-0.003, 7.003, 18.21], [1.994, 4.166, 19.922], [-2.027, 4.164, 19.92], [-0.016, 10.996, 21.42], [-0.021, 5.329, 21.414], [-0.012, 2.492, 20.703], [-0.027, 8.167, 20.701], [-2.017, 6.98, 22.233], [1.998, 6.975, 22.19], [-0.032, 4.086, 23.854], [-0.002, 9.789, 23.874], [1.926, 5.269, 25.316], [-1.969, 5.293, 25.347], [1.977, 8.119, 24.708], [-2.007, 8.125, 24.772], [-0.033, 1.174, 26.109], [0.008, 6.909, 26.282]]}}, {"contact_face": "(10-10)", "contact_strains_percent": [-1.1, -4.0], "area_angstrom2": 68.3, "formula": "Ge78Pd25Te18", "electron_barrier_eV": 0.66, "hole_barrier_eV": -0.01, "interface_energy_J_per_m2": 0.45, "rough_electron_barriers_at_the_semiconductors_upper_and_lower_faces_from_the_field_in_its_middle_eV": [0.72, 0.61], "k_mesh": [4, 4, 1], "largest_force_eV_per_angstrom": 0.062, "relaxation_settled": true, "thickest_mixed_layer_angstrom": 1.5, "contact_atoms": 43, "contact_atoms_over_3.6_angstrom_from_the_semiconductors": 24, "structure_from_the_learned_potential": {"lattice_angstrom": [[4.013, 5.676, 0.0], [-8.027, 5.676, 0.0], [0.645, 1.036, 38.897]], "species": ["Te", "Te", "Te", "Te", "Te", "Te", "Pd", "Pd", "Pd", "Pd", "Pd", "Ge", "Ge", "Ge", "Ge", "Pd", "Ge", "Ge", "Ge", "Ge", "Ge", "Ge", "Ge", "Ge", "Ge", "Ge", "Ge", "Ge", "Ge", "Ge", "Ge", "Ge", "Ge", "Ge", "Ge", "Ge", "Ge", "Ge", "Ge", "Ge", "Ge", "Ge", "Ge", "Ge", "Ge", "Ge", "Ge", "Ge", "Ge", "Ge", "Ge", "Ge", "Ge", "Ge", "Ge", "Ge", "Ge", "Ge", "Ge", "Ge", "Ge", "Ge", "Ge", "Ge", "Ge", "Ge", "Ge", "Ge", "Ge", "Ge", "Ge", "Ge", "Ge", "Ge", "Ge", "Ge", "Ge", "Ge", "Ge", "Ge", "Ge", "Ge", "Ge", "Ge", "Pd", "Ge", "Ge", "Pd", "Ge", "Ge", "Ge", "Ge", "Pd", "Pd", "Pd", "Pd", "Pd", "Te", "Te", "Te", "Te", "Te", "Te", "Pd", "Pd", "Pd", "Pd", "Pd", "Pd", "Te", "Te", "Te", "Te", "Te", "Te", "Pd", "Pd", "Pd", "Pd", "Pd", "Pd"], "cartesian_positions_angstrom": [[0.541, 3.045, -16.272], [-0.959, 6.771, -16.278], [-6.295, 4.849, -16.117], [-2.819, 3.865, -15.164], [-4.28, 7.669, -15.074], [2.448, 6.043, -14.948], [0.217, 7.211, -13.792], [-0.556, 2.753, -13.755], [-2.412, 6.072, -13.676], [2.138, 3.801, -13.571], [-5.759, 4.944, -13.292], [-6.716, 7.208, -12.708], [-0.086, 4.983, -12.672], [-1.699, 8.188, -12.416], [-3.91, 10.012, -12.23], [-4.311, 7.547, -12.086], [-2.33, 2.583, -12.07], [-3.651, 4.704, -11.984], [-0.055, 5.59, -10.166], [-6.034, 7.143, -10.102], [-4.001, 11.301, -10.079], [-1.919, 7.235, -10.066], [1.964, 6.979, -10.004], [-3.956, 5.819, -9.862], [-0.03, 4.259, -8.076], [1.982, 2.854, -8.06], [-2.001, 2.794, -8.042], [-4.015, 9.931, -8.036], [-1.975, 8.562, -8.01], [-3.969, 4.251, -7.982], [-2.007, 7.095, -6.02], [-6.02, 7.095, -6.02], [2.007, 7.095, -6.02], [-4.013, 5.676, -6.02], [-8.027, 5.676, -6.02], [0.0, 5.676, -6.02], [-4.013, 4.257, -4.013], [-4.013, 9.932, -4.013], [0.0, 4.257, -4.013], [-2.007, 8.514, -4.013], [-6.02, 8.514, -4.013], [-2.007, 2.838, -4.013], [-2.007, 7.095, -2.007], [-6.02, 7.095, -2.007], [2.007, 7.095, -2.007], [-4.013, 5.676, -2.007], [-8.027, 5.676, -2.007], [0.0, 5.676, -2.007], [-4.013, 4.257, 0.0], [-4.013, 9.932, 0.0], [0.0, 4.257, 0.0], [-2.007, 8.514, 0.0], [-6.02, 8.514, 0.0], [-2.007, 2.838, 0.0], [-2.007, 7.095, 2.007], [-6.02, 7.095, 2.007], [2.007, 7.095, 2.007], [-4.013, 5.676, 2.007], [-8.027, 5.676, 2.007], [0.0, 5.676, 2.007], [-4.013, 4.257, 4.013], [-4.013, 9.932, 4.013], [0.0, 4.257, 4.013], [-2.007, 8.514, 4.013], [-6.02, 8.514, 4.013], [-2.007, 2.838, 4.013], [-2.007, 7.095, 6.02], [-6.02, 7.095, 6.02], [2.007, 7.095, 6.02], [-4.013, 5.676, 6.02], [-8.027, 5.676, 6.02], [0.0, 5.676, 6.02], [-2.03, 8.527, 8.019], [0.023, 4.29, 8.032], [-1.966, 2.867, 8.035], [-4.043, 9.919, 8.033], [-4.013, 4.248, 8.05], [-6.035, 8.474, 8.058], [0.02, 5.89, 9.94], [-6.067, 6.976, 10.042], [-1.867, 1.481, 10.072], [-2.11, 7.249, 10.119], [-4.003, 5.618, 10.109], [-4.021, 11.146, 10.172], [-3.724, 8.846, 11.514], [0.307, 4.772, 12.078], [1.701, 2.663, 12.094], [-0.559, 7.473, 12.21], [-4.011, 4.251, 12.251], [-1.796, 2.497, 12.398], [-4.257, 10.76, 12.965], [-2.855, 7.122, 13.102], [-1.841, 4.875, 13.329], [-1.955, 9.495, 13.723], [1.541, 6.17, 13.758], [0.215, 1.655, 13.882], [-4.738, 8.437, 14.08], [-5.676, 6.023, 15.172], [1.063, 3.984, 15.281], [-0.23, 7.824, 15.202], [-2.322, 4.944, 16.228], [-0.988, 1.192, 16.419], [-3.564, 8.786, 16.486], [2.422, 4.472, 17.694], [-2.965, 2.678, 17.625], [-4.263, 6.362, 17.614], [-0.298, 3.584, 17.648], [-1.562, 7.228, 17.524], [-6.967, 5.525, 17.628], [-6.258, 7.81, 18.959], [0.418, 5.938, 18.916], [-4.968, 4.029, 18.906], [-4.276, 10.666, 20.164], [-1.595, 3.093, 20.123], [-2.898, 6.867, 20.081], [1.781, 6.468, 21.479], [-3.64, 4.556, 21.382], [-4.908, 8.174, 21.452], [-0.871, 5.416, 21.359], [-2.291, 9.262, 21.424], [0.422, 1.684, 21.458]]}, "structure_relaxed_in_r2scan": {"lattice_angstrom": [[4.013, 5.676, 0.0], [-8.027, 5.676, 0.0], [0.643, 1.021, 38.92]], "species": ["Te", "Te", "Te", "Te", "Te", "Te", "Pd", "Pd", "Pd", "Pd", "Pd", "Ge", "Ge", "Ge", "Ge", "Pd", "Ge", "Ge", "Ge", "Ge", "Ge", "Ge", "Ge", "Ge", "Ge", "Ge", "Ge", "Ge", "Ge", "Ge", "Ge", "Ge", "Ge", "Ge", "Ge", "Ge", "Ge", "Ge", "Ge", "Ge", "Ge", "Ge", "Ge", "Ge", "Ge", "Ge", "Ge", "Ge", "Ge", "Ge", "Ge", "Ge", "Ge", "Ge", "Ge", "Ge", "Ge", "Ge", "Ge", "Ge", "Ge", "Ge", "Ge", "Ge", "Ge", "Ge", "Ge", "Ge", "Ge", "Ge", "Ge", "Ge", "Ge", "Ge", "Ge", "Ge", "Ge", "Ge", "Ge", "Ge", "Ge", "Ge", "Ge", "Ge", "Pd", "Ge", "Ge", "Pd", "Ge", "Ge", "Ge", "Ge", "Pd", "Pd", "Pd", "Pd", "Pd", "Te", "Te", "Te", "Te", "Te", "Te", "Pd", "Pd", "Pd", "Pd", "Pd", "Pd", "Te", "Te", "Te", "Te", "Te", "Te", "Pd", "Pd", "Pd", "Pd", "Pd", "Pd"], "cartesian_positions_angstrom": [[0.523, 3.042, -16.28], [-0.999, 6.792, -16.264], [-6.251, 4.865, -16.161], [-2.832, 3.879, -15.154], [-4.256, 7.743, -15.118], [2.43, 6.057, -14.915], [0.195, 7.253, -13.745], [-0.601, 2.762, -13.742], [-2.428, 6.108, -13.729], [2.126, 3.798, -13.625], [-5.766, 4.848, -13.318], [-6.777, 7.126, -12.761], [-0.041, 4.976, -12.65], [-1.789, 8.162, -12.366], [-3.933, 9.97, -12.213], [-4.437, 7.485, -12.113], [-2.354, 2.625, -12.02], [-3.668, 4.735, -12.011], [-0.019, 5.566, -10.149], [-6.013, 7.131, -10.088], [-3.988, 11.295, -10.09], [-1.878, 7.197, -10.033], [1.988, 6.991, -9.985], [-3.943, 5.807, -9.853], [-0.004, 4.247, -8.057], [2.002, 2.846, -8.052], [-1.99, 2.804, -8.024], [-4.007, 9.933, -8.028], [-1.975, 8.557, -8.006], [-3.964, 4.248, -7.97], [-2.007, 7.095, -6.02], [-6.02, 7.095, -6.02], [2.007, 7.095, -6.02], [-4.013, 5.676, -6.02], [-8.027, 5.676, -6.02], [0.0, 5.676, -6.02], [-4.013, 4.257, -4.013], [-4.013, 9.932, -4.013], [0.0, 4.257, -4.013], [-2.007, 8.514, -4.013], [-6.02, 8.514, -4.013], [-2.007, 2.838, -4.013], [-2.007, 7.095, -2.007], [-6.02, 7.095, -2.007], [2.007, 7.095, -2.007], [-4.013, 5.676, -2.007], [-8.027, 5.676, -2.007], [0.0, 5.676, -2.007], [-4.013, 4.257, 0.0], [-4.013, 9.932, 0.0], [0.0, 4.257, 0.0], [-2.007, 8.514, 0.0], [-6.02, 8.514, 0.0], [-2.007, 2.838, 0.0], [-2.007, 7.095, 2.007], [-6.02, 7.095, 2.007], [2.007, 7.095, 2.007], [-4.013, 5.676, 2.007], [-8.027, 5.676, 2.007], [0.0, 5.676, 2.007], [-4.013, 4.257, 4.013], [-4.013, 9.932, 4.013], [0.0, 4.257, 4.013], [-2.007, 8.514, 4.013], [-6.02, 8.514, 4.013], [-2.007, 2.838, 4.013], [-2.007, 7.095, 6.02], [-6.02, 7.095, 6.02], [2.007, 7.095, 6.02], [-4.013, 5.676, 6.02], [-8.027, 5.676, 6.02], [0.0, 5.676, 6.02], [-2.019, 8.52, 8.015], [0.017, 4.284, 8.02], [-1.97, 2.852, 8.031], [-4.032, 9.914, 8.008], [-4.005, 4.235, 8.034], [-6.032, 8.482, 8.044], [0.009, 5.875, 9.936], [-6.06, 6.96, 10.008], [-1.859, 1.456, 10.057], [-2.131, 7.23, 10.109], [-4.012, 5.589, 10.102], [-4.011, 11.13, 10.147], [-3.716, 8.908, 11.528], [0.328, 4.775, 12.096], [1.762, 2.716, 12.007], [-0.603, 7.458, 12.178], [-4.005, 4.252, 12.244], [-1.873, 2.51, 12.35], [-4.221, 10.791, 12.969], [-2.891, 7.092, 13.078], [-1.82, 4.847, 13.335], [-1.927, 9.451, 13.762], [1.574, 6.204, 13.775], [0.255, 1.73, 13.838], [-4.776, 8.415, 14.07], [-5.679, 6.023, 15.097], [1.099, 4.032, 15.281], [-0.248, 7.802, 15.232], [-2.288, 4.939, 16.275], [-0.975, 1.212, 16.402], [-3.597, 8.766, 16.49], [2.431, 4.49, 17.729], [-2.944, 2.681, 17.64], [-4.267, 6.35, 17.638], [-0.274, 3.59, 17.642], [-1.561, 7.23, 17.527], [-6.955, 5.518, 17.582], [-6.305, 7.794, 18.954], [0.431, 5.952, 18.942], [-4.967, 4.028, 18.877], [-4.302, 10.651, 20.191], [-1.596, 3.081, 20.164], [-2.911, 6.872, 20.094], [1.756, 6.46, 21.517], [-3.613, 4.539, 21.404], [-4.908, 8.185, 21.482], [-0.889, 5.424, 21.35], [-2.286, 9.287, 21.4], [0.418, 1.651, 21.47]]}}], "notes_on_the_results": {"notes": ["at hole barriers under 0.02 eV the Fermi level is inside r²SCAN's own valence band, whose holes may hold the barrier up", "in 1 of its 2 cells the two crystals have mixed, so the interface isn't abrupt: the barrier there is that of the mixed layer found, and not of the contact's own crystal and face, and the interface energy includes the heat of that reaction, as far as this thin cell and short search let it go", "the search could add or remove atoms at the chemical potentials given, as if from a reservoir, and the interface energy includes what that gained; had the two crystals been their only source, with pure elements left over, the same cells would give 0.63 J/m², or less if those elements reacted in turn"]}, "run_times": ["structure search with the learned potential PET-MAD, 2 runs (91 to 121 atoms): 329 to 408 s each on 16 vCPUs (AMD EPYC, Intel Xeon).", "r²SCAN relaxation in our DFT code, 2 runs (91 to 121 atoms): 75 to 192 s each on 16 vCPUs (AMD EPYC).", "r²SCAN single point in our DFT code (91 atoms): 250 s on 16 vCPUs (AMD EPYC).", "r²SCAN single point in our DFT code (121 atoms): 225 s on 16 vCPUs (AMD EPYC)."]}